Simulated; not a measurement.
{"formula": "KCoTaSe3", "space_group": "P2_1/m", "property": "band gap", "method": {"name": "HSE06, without phonons or spin–orbit coupling", "program": "dft", "known_error": "In our tests on 44 magnetic insulators of 3d metals, HSE06 missed the measured gap, mostly an edge of absorption, by 0.7 eV on average, and was usually too wide."}, "notes": ["Whether the gap is direct is judged in the zone of the magnetic cell, which is twice as large as the crystal's primitive cell and folds its bands.", "HSE06 can open a false gap in a magnetic chalcogenide, pnictide or intermetallic compound of V, Cr, Fe, Co or Ni that is really a metal, or make a real gap far too wide: in one of our tests three times the measured one.", "HSE06 with spin–orbit coupling isn't set up here for magnets.", "Spin–orbit coupling, which is left out, may change this gap.", "The remaining notes are on the crystal's structure and ground state.", "r²SCAN can give a metal moments that are too large, or that the real one lacks, and can choose the wrong order.", "r²SCAN puts the magnetic metals Cr, Fe and Co too low in energy beside many of their compounds, so this crystal's energy above the hull may be too high."], "caution": "The crystal's structure or ground state is in some doubt; see the notes after the results.", "values": {"band_gap_eV": 0.78, "gap_type": "indirect", "least_direct_gap_eV": 1.13, "band_gap_with_spin_orbit_eV": null}, "structure": {"cell": {"a": 8.592, "b": 3.661, "c": 9.703, "beta": 115.23}, "sites": [["K", "2e", 0.2505, 0.25, 0.2661], ["Co", "2e", 0.0862, 0.25, 0.6079], ["Ta", "2e", 0.707, 0.25, 0.1785], ["Se", "2e", 0.1006, 0.25, 0.8575], ["Se", "2e", 0.5372, 0.25, 0.8679], ["Se", "2e", 0.7722, 0.25, 0.4568]], "relaxed_in": "r²SCAN", "starting_structure": "a calculated one from the Alexandria database"}, "ground_state": {"method": "r²SCAN", "program": "dft", "energy_above_hull_meV_per_atom": 24, "band_gap_eV": 0.0, "band_gap_with_spin_orbit_eV": 0.0, "magnetic_order": "antiferromagnetic", "kind_of_order_is_decided_in_this_method": false}, "notes_on_the_results": {"notes": ["The structure was relaxed as a metal's, since r²SCAN leaves it no gap.", "The remaining notes are on the crystal's structure and ground state.", "The magnetic order is undecided, since the lowest states are too close to rank with confidence.", "The ground state's bands, in r²SCAN, touch or overlap only slightly, and that functional can close a real gap."]}, "run_times": {"this_property": ["HSE06 single point with band energies, 2 runs (24 atoms, 30 k-points, bands at 4 k-points, spin-polarised): 69 s to 2.9 min each on 32 vCPUs.", "PBEsol+U single point, 2 runs (24 atoms, 6 k-points, spin-polarised): 13 to 26 s each on 4 vCPUs (Intel Xeon).", "PBEsol+U search for the lowest filling of the orbitals (24 atoms, 6 k-points, spin-polarised, light settings): 21 min on 4 vCPUs (Intel Xeon).", "Together these used 3.6 vCPU-hours."]}}